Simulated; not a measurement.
{"formula": "VRuRh6", "space_group": "P4/mmm", "property": "electric field gradients and quadrupole couplings", "method": {"name": "r²SCAN", "program": "dft", "known_error": "In our tests on 74 crystals, none a known magnet or with a U, 83 quadrupole couplings lay typically 10% from the measured ones, but small ones can be far off, and in four salts with nearly degenerate d orbitals Fe's Mössbauer splittings were mostly 1.6 to 3 times too large."}, "notes": ["The gradients are for atoms at rest. Vzz is the tensor's principal value of largest size. A coupling is the size of eQVzz/h, for the isotope's tabulated quadrupole moment Q (Stone, IAEA, INDC(NDS)-0833, 2021). A site's number counts its element's sites in the structure's order.", "The gradients are those of the magnetic state, whose order, uneven filling of the orbitals or slight distortion can give a site a gradient or an asymmetry that the structure's symmetry forbids. Where it makes a site's atoms differ, the largest is given. An NQR line leaves out the hyperfine field of that order, which would split it.", "The remaining notes are on the crystal's structure and ground state.", "r²SCAN can give a metal moments that are too large, or that the real one lacks, and can choose the wrong order."], "caution": "Some of these results are doubtful; see the notes after them.", "values": {"sites": {"V": {"Vzz_1e21_V_per_m2": -0.63, "asymmetry": 0.0, "Vzz_axis": "along c", "isotope": "51V", "quadrupole_coupling_size_MHz": 0.79, "highest_NQR_line_MHz": 0.169}, "Ru": {"Vzz_1e21_V_per_m2": 1.01, "asymmetry": 0.0, "isotope": "101Ru", "quadrupole_coupling_size_MHz": 11.2, "highest_NQR_line_MHz": 3.37}, "Rh1": {"Vzz_1e21_V_per_m2": 1.17, "asymmetry": 0.9}, "Rh2": {"Vzz_1e21_V_per_m2": -0.86, "asymmetry": 0.34}}}, "structure": {"cell": {"a": 5.364, "c": 3.794}, "sites": [["V", "1a", 0, 0, 0], ["Ru", "1c", 0.5, 0.5, 0], ["Rh", "2f", 0, 0.5, 0], ["Rh", "4k", 0.2484, 0.2484, 0.5]], "relaxed_in": "r²SCAN", "starting_structure": "a calculated one from the Alexandria database"}, "ground_state": {"method": "r²SCAN", "program": "dft", "energy_above_hull_meV_per_atom": 59, "magnetic_order": "ferromagnetic"}, "notes_on_the_results": {"notes": ["By Löwdin's projections, V's d orbitals hold 3.75 electrons, and dxy + dx²−y² − (dxz + dyz)/2 − dz² is 0.00, with z along the axis of Vzz. These counts move charge from anions to cations, so they compare only between sites with like neighbours, and to about 0.03 electron. A positive imbalance makes Vzz more positive, but uneven p orbitals, which aren't counted, often outweigh it.", "At Ru, Rh1 and Rh2, a coarser mesh of k-points may change the gradient by up to a quarter, or by 0.04 × 10²¹ V/m² where it is small.", "Where the asymmetry is near 1, Vzz's sign and axis say little.", "The remaining notes are on the crystal's structure and ground state.", "The ground state leaves out spin–orbit coupling, which is strong on Ru, and can change or remove the moments, and with them the order and any gap."]}, "run_times": {"this_property": ["r²SCAN single point with electric field gradients, 2 runs (8 atoms, spin-polarised): 55 s (1,764 k-points) and 98 s (3,564 k-points) on 16 vCPUs (AMD EPYC).", "r²SCAN single point (8 atoms, 1,024 k-points, spin-polarised): 2.0 min on 4 vCPUs (AMD EPYC).", "Together these used 49 vCPU-minutes."]}}